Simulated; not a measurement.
{"formula": "Zr2Ni2Ga", "space_group": "Immm", "property": "optical response and colour of a metal", "method": {"name": "r²SCAN", "program": "dft", "known_error": "In our tests on 21 metals, its reflectance near 633 nm missed the measured one by 4 percentage points in the median, but by 19 to 28 in copper, TiN and AuAl₂, and in an earlier test by 38 in VN."}, "notes": ["The spectrum is that of independent particles, without local fields or spin–orbit coupling. The free electrons' damping isn't calculated, but taken as 0.1 eV. The transitions between bands are smeared by 0.1 eV, and their lifetimes, which would smooth peaks and dips, are left out.", "A reflectance is a flat surface's at normal incidence, and the colour is that of its mirror reflection in daylight. They and ε are means over polarisations. The film is free-standing and has that mean ε, and the sunlight is AM1.5G. The sphere is far smaller than the wavelength, and a value for a range is a mean over photon energy.", "The lowest plasmon is taken as the first energy at which ε₁ rises through zero with an ε₂ under 2, or under 5 if that zero is sharp. The strongest peak of energy loss can lie far higher. Over 8 eV ε₁ often grazes zero, so the plasmon can be many eV wide, and another zero could have counted. Its energy hasn't been tested against measurement."], "caution": "The crystal's structure or ground state is in some doubt; see the notes after the results.", "values": {"unscreened_plasma_energy_of_free_electrons_eV": 3.87, "least_unscreened_plasma_energy_over_polarisations_eV": 3.18, "polarisation_of_plasmon_and_onset": "along a", "lowest_plasmon_eV": 15.84, "interband_onset_eV": null, "reflectance_percent": {"450 nm": 50, "550 nm": 49, "633 nm": 57, "650 nm": 59}, "permittivity_at_633_nm": {"ε1": -3.8, "ε2": 18}, "interband_ε2": {"0.5 eV": 73, "0.75 eV": 57, "1 eV": 46, "1.25 eV": 32, "1.5 eV": 24, "2 eV": 17, "3 eV": 13, "5 eV": 8.8}, "plasmonic_quality_−ε1/ε2_at_633_nm": 0.22, "colour_CIELAB": {"L*": 76, "a*": 5, "b*": 1, "C*": 5}, "sunlight_absorbed_by_an_opaque_piece_percent": 39, "daylight_through_a_10_nm_film_percent": 27, "width_of_hyperbolic_range_eV": 0.0, "absorption_of_a_small_sphere_in_water_um2_per_um3": {"400 to 700 nm": 17, "700 to 1350 nm": 4.7}, "mean_interband_ε2_from_800_to_2500_nm": 45}, "structure": {"cell": {"a": 3.957, "b": 5.147, "c": 7.831}, "sites": [["Zr", "4i", 0, 0, 0.2969], ["Ni", "4g", 0, 0.27, 0], ["Ga", "2b", 0, 0.5, 0.5]], "relaxed_in": "r²SCAN", "starting_structure": "a calculated one from the Alexandria database"}, "ground_state": {"method": "r²SCAN", "program": "dft", "energy_above_hull_meV_per_atom": 40, "magnetic_order": "none"}, "notes_on_the_results": {"notes": ["The free electrons' plasma energy is 3.87 eV (4.6 along a, 3.2 along b and 3.6 along c). The plasmon is given for light polarised along a, where the crystal conducts best. That polarisation's ε₁ first rises through zero at 2.22 eV, but with an ε₂ of 9.9 that is too damped to count as a plasmon. The lowest zero that is sharp, or has little loss, is the plasmon at 15.84 eV. By axis, the lowest plasmons are: none under 8 eV (a zero at 2.22 eV is too damped) along a, 7.26 eV (a zero at 0.52 eV is too damped) along b and none under 8 eV (a zero at 0.70 eV is too damped) along c.", "For light polarised along a, the ε₂ of the transitions between bands is already over 1 at 0.3 eV, the lowest energy that is looked at, so no onset is given. A clear window, in which it stays under 1 just above the plasmon, is looked for only where the plasmon lies under 5 eV.", "At 633 nm, depending on the polarisation, it reflects 53% along a, 60% along b and 57% along c, a contrast of 8 points by the unrounded values.", "The absorption of a small sphere of it in water has no strong, clear peak between 0.5 and 5 eV, but rises to 53 μm² per μm³ by 5 eV. The sphere's plasmon needs ε₁ near −3.5 and a small ε₂.", "From 2.18 eV to 4.15 eV, ε₁ is negative for one polarisation and positive for another, and that is the widest of several such stretches. But to count as hyperbolic it has to be larger in size than ε₂ in both, and no such range is 0.05 eV wide. Within that stretch it comes nearest at 2.52 eV, where ε is 3.5 + 12i along a, −5.3 + 18i along b and 2.6 + 13i along c.", "The remaining notes are on the crystal's structure and ground state.", "Another structure of this formula, one built by analogy with a form of Zr₂Ni₂In, in space group P4/mbm, lies 15 meV per atom below the crystal."]}, "run_times": {"this_property": ["r²SCAN single point with independent-particle optics (5 atoms, 756 k-points, 378-point k-mesh for the optics, 84 bands, k·p interpolation between the k-points): 93 s on 4 vCPUs (Intel Xeon)."]}}